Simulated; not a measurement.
{"formula": "ZnRh2Se4", "space_group": "Fd-3m", "property": "point defect", "of": {"defect": "Al on Zn's site"}, "method": {"name": "HSE06 supercell at one k-point, with the atoms held where r²SCAN left them after a search in PBEsol, and corrected for its size", "program": "VASP 6.6.1, with our DFT code for the band gap and the permittivities, and pydefect 0.10.1 for the correction"}, "notes": ["Charges from +1 to −1 were calculated, in a supercell of 56 atoms whose images lie 10.5 Å apart. There, at one mean-value k-point, away from Γ, VASP relaxed ten defect structures with PBEsol, and then, with r²SCAN, the best at each charge that the defect held. A relaxation stops, often at its first step in the second functional, once it is predicted to gain under 4 meV more in the first or 8 meV in the second, and that gain is counted. One that runs out of steps may have up to 50 meV left. The size correction (after Kumagai and Oba) uses a static permittivity of 15.4.", "This method has missed carriers that trap themselves on low-spin Co in its oxides, so it may miss one on Rh here, and a level near a band edge may in truth be deeper.", "Only the nearest neighbours are listed, so longer bonds may be left out."], "structure": {"origin_choice": 2, "cell": {"a": 10.454}, "sites": [["Zn", "8a", 0.125, 0.125, 0.125], ["Rh", "16d", 0.5, 0.5, 0.5], ["Se", "32e", 0.2623, 0.2623, 0.2623]], "relaxed_in": "r²SCAN", "starting_structure": "a calculated one, made by putting other elements into a structure from the Materials Project or the Crystallography Open Database and relaxing it with the learned potential PET-OMat"}, "values": {"host_band_gap_eV": 1.33, "stable_charges": [1, 0], "transition_levels": [{"charges": "+1/0", "above_valence_band_eV": 1.23, "below_conduction_band_eV": 0.1}]}, "ground_state": {"method": "r²SCAN", "program": "our DFT code", "energy_above_hull_meV_per_atom": 5, "magnetic_order": "none"}, "notes_on_the_results": {"notes": ["VASP then ran HSE06 on three of the defect's structures and on the perfect cell, with the atoms held. Those are the states that were stable in r²SCAN or might become so, and the hybrid hasn't tested any other charge. The valence-band top is the perfect cell's highest level, moved by r²SCAN's step from its k-point to the true top, and the gap of 1.3 eV is HSE06's by our DFT code.", "As the Fermi level rises through the gap, the defect's charge goes from +1 to 0. (+1/0) lies 1.23 eV above the valence-band top and 0.10 eV below the conduction-band bottom. No negative state was found to be stable in the gap (though the crossing (0/−1) lies only 0.33 eV inside the conduction band).", "Counting from the valence-band top, the study from r²SCAN's energies, in the same gap, has (+1/0) at 1.11 eV.", "At a charge of +1, it has 4 Se at 2.45 Å, where Zn had 4 Se at 2.49 Å. At a charge of 0, with one unpaired electron and 57% of the atoms' spin on three Rh, it has 4 Se at 2.44 to 2.47 Å, where Zn had 4 Se at 2.49 Å.", "The remaining notes are on the crystal's structure and ground state.", "At its size, the gap in r²SCAN is typically 20 to 40% too narrow, by our tests, and can be under half the real one."], "on_the_method": {"known_error": "Twenty donors' levels were 0.13 eV from measured ones on average, but the eight deeper than 0.1 eV were 0.3 off and the worst 1.2."}}, "run_times": {"this_property": ["Our DFT code, r²SCAN single point (14 atoms, 3×3×3 k-mesh): 6 s on 4 vCPUs (AMD EPYC).", "Our DFT code, HSE06 single point with band energies (14 atoms, 4×4×4 k-mesh, bands at 3 k-points): 89 s on 16 vCPUs (AMD EPYC).", "Our DFT code, r²SCAN single point with band energies (14 atoms, 4×4×4 k-mesh, bands at 4 k-points): 9 s on 4 vCPUs (Intel Xeon).", "Our DFT code, r²SCAN DFPT Γ-point phonons, permittivity and Born charges with their ground state (14 atoms, 5×5×5 k-mesh, further k-points of its own for the field's response): 72 s on 16 vCPUs (AMD EPYC).", "pydefect, finite-size charge corrections, 12 runs: 2 to 3 s each on 4 vCPUs (AMD EPYC), summing to 26 s.", "Its runs, timed or not, include those on the perfect crystal, and the semilocal search for the defect's structures."]}}